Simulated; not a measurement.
{"formula": "Fe2NiCuN", "space_group": "P4/mmm", "property": "relaxed structure and formation energy", "method": {"name": "r²SCAN", "program": "dft", "known_error": "On magnetic metals in our tests, it missed measured formation enthalpies by 0.08 eV per atom and volumes by 2% on average. Its competing phases and elements may have used any of our builds. Put on one zero, their energies agreed within 0.13 meV per atom in nine of ten, but about one magnetic run in fifty ended in another state."}, "notes": ["A learned potential took the relaxation's first steps, and DFT finished it. No distortion of lower symmetry was looked for, except any that an order of spins or orbitals brings, so the crystal may be unstable against one.", "The hull is built from a list of measured and predicted phases of these elements, in the same method. Most of those were relaxed by a learned potential and then loosely by DFT, which in a few left the potential's cell as it was.", "In our tests the cohesive energies of 22 transition metals missed by 0.4 eV per atom on average, and a compound carries its elements' errors in proportion.", "The states at the Fermi level are averaged over about 0.1 eV.", "Our list of phases has no other structure of this formula, so none was compared.", "r²SCAN can give a metal moments that are too large, or that the real one lacks, and can choose the wrong order."], "caution": "Some of these results are doubtful; see the notes after them.", "structure": {"cell": {"a": 3.778, "c": 3.75}, "sites": [["Fe", "2e", 0, 0.5, 0.5], ["Ni", "1a", 0, 0, 0], ["Cu", "1c", 0.5, 0.5, 0], ["N", "1b", 0, 0, 0.5]], "relaxed_in": "r²SCAN", "before_relaxation": {"source": "a calculated one from the Alexandria database", "space_group": "P4/mmm", "cell": {"a": 3.765, "c": 3.786}, "sites": [["Fe", "2e", 0, 0.5, 0.5], ["Ni", "1a", 0, 0, 0], ["Cu", "1c", 0.5, 0.5, 0], ["N", "1b", 0, 0, 0.5]]}}, "values": {"formation_energy_eV_per_atom": -0.026, "energy_above_hull_meV_per_atom": 76, "cohesive_energy_eV_per_atom": 4.56, "band_gap_eV": 0.0, "states_at_fermi_level_per_eV_per_atom": 0.63, "unenhanced_sommerfeld_coefficient_mJ_per_K2_per_mol_of_atoms": 1.49, "density_g_per_cm3": 7.69, "volume_Å3_per_atom": 10.71, "magnetic_order": "ferromagnetic", "kind_of_order_is_decided_in_this_method": false, "net_moment_μB_per_formula_unit": 5.84, "dimensions_of_bonding": 3, "is_polar": false, "nearest_neighbours_Å": {"Ni–N": 1.88, "Fe–N": 1.89, "Fe–Cu": 2.66}, "neighbours": {"Fe": "2 N at 1.89 Å (180° apart), 4 Ni at 2.66 Å, 4 Cu at 2.66 Å and 4 Fe at 2.67 Å", "Ni": "2 N at 1.88 Å (180° apart), 8 Fe at 2.66 Å and 4 Cu at 2.67 Å", "Cu": "8 Fe at 2.66 Å and 4 Ni at 2.67 Å [cuboctahedron]", "N": "2 Ni at 1.88 Å and 4 Fe at 1.89 Å [NNi₂Fe₄ octahedron]"}, "shortest_distances_of_other_pairs_Å": {"Ni–Ni": 3.75, "Cu–Cu": 3.75}, "lowest_mixture_of_other_formulas": [{"formula": "FeN", "space_group": "F-43m", "share_of_atoms": 0.4, "formation_energy_eV_per_atom": -0.15, "structure_is_from": "the Materials Project"}, {"formula": "FeNi", "space_group": "P4/mmm", "share_of_atoms": 0.4, "formation_energy_eV_per_atom": -0.105, "structure_is_from": "the Materials Project"}, {"formula": "Cu", "share_of_atoms": 0.2}], "energy_above_that_mixture_meV_per_atom": 76}, "notes_on_the_results": {"notes": ["The formation energy is relative to ferromagnetic bcc Fe, ferromagnetic fcc Ni, fcc Cu and N₂ molecules.", "The magnetic order is undecided, since the lowest states are too close to rank with confidence.", "A distortion to a lower symmetry strains the crystal by up to 2.8%, which is averaged out in the structure that is given."]}, "run_times": {"relaxation_and_ground_state": ["The learned potential PET-OMat, first guess at the structure, which DFT may not use (5 atoms): 6 s on 4 vCPUs (AMD EPYC).", "r²SCAN single point, 17 runs: from 4 s (5 atoms, 588 k-points, light settings) to 28 s (20 atoms, 160 k-points, spin-polarised, light settings) on 4 vCPUs (AMD EPYC), summing to 3.5 min.", "r²SCAN single point, 4 runs (spin-polarised): from 11 s (20 atoms, 192 k-points, light settings) to 16 s (10 atoms, 800 k-points) on 16 vCPUs (AMD EPYC), summing to 56 s.", "r²SCAN relaxation (5 atoms, 686 k-points, spin-polarised, 6 steps): 15 s on 4 vCPUs (AMD EPYC).", "r²SCAN relaxation, 2 runs (10 atoms, spin-polarised): 18 s (350 k-points, 6 steps) and 19 s (800 k-points, 5 steps) on 16 vCPUs (AMD EPYC).", "r²SCAN single point (10 atoms, 300 k-points, spin-polarised, light settings): 22 s on 4 vCPUs (AMD EPYC).", "r²SCAN single point (10 atoms, 300 k-points, spin-polarised, light settings): 23 s on 16 vCPUs (AMD EPYC).", "r²SCAN single point with band energies (5 atoms, 1,600 k-points, bands at 610 k-points, spin-polarised): 17 s on 16 vCPUs (AMD EPYC).", "Together these used 52 vCPU-minutes."]}}